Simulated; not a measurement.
{"formula": "RbLaTiS4", "space_group": "P2_1/m", "property": "effective masses", "method": {"name": "r²SCAN+rVV10 without spin–orbit coupling or phonons, as the bare bands' conductivity masses, averaged over each edge's carriers at 300 K", "program": "The DFT code and BoltzTraP2 26.3.1", "known_error": "In our tests against HSE06 with spin–orbit coupling, r²SCAN's mean masses were 8% off for the electrons of 12 semiconductors and 13% off for the holes of nine, which were mostly too light."}, "notes": ["A carrier's mass is the harmonic mean over directions.", "The distance to the next band is the least at one k-point, among the states within 0.1 eV of the edge.", "Coordinates of k are in the reciprocal axes of the conventional cell.", "The remaining notes are on the crystal's structure and ground state.", "The gap in r²SCAN+rVV10 is typically 20 to 30% too narrow, by our tests."], "caution": "Some of these results are doubtful; see the notes after them.", "structure": {"cell": {"a": 6.837, "b": 6.68, "c": 8.998, "beta": 108.36}, "sites": [["Rb", "2e", 0.2229, 0.25, 0.4353], ["La", "2e", 0.2707, 0.25, 0.9479], ["Ti", "2e", 0.7152, 0.25, 0.8169], ["S", "2e", 0.9141, 0.25, 0.0671], ["S", "2e", 0.9181, 0.25, 0.6642], ["S", "4f", 0.5076, 0.007, 0.2167]], "relaxed_in": "r²SCAN+rVV10", "starting_structure": "a calculated one from the Alexandria database"}, "values": {"electron_mass_mₑ": 2.5, "electron_masses_by_direction_mₑ": {"along b": 1.3, "along c": 3.2, "normal to the bc plane": 11}, "electron_density_of_states_mass_mₑ": 3.8, "effective_density_of_conduction_states_at_300_K_per_cm3": 1.9e+20, "conduction_bottom_at": "near k = (0.29, 0, 0)", "distance_to_the_next_conduction_band_eV": 0.08, "hole_mass_mₑ": 1.4, "hole_masses_by_direction_mₑ": {"along b": 0.62, "at 18° from a": 2.6, "at 18° from the normal to the ab plane": 8.7}, "hole_density_of_states_mass_mₑ": 2.9, "effective_density_of_valence_states_at_300_K_per_cm3": 1.3e+20, "valence_top_at": "near k = (0.32, 0, 0.27)", "distance_to_the_next_valence_band_eV": 0.04}, "ground_state": {"method": "r²SCAN+rVV10", "program": "dft", "energy_above_hull_meV_per_atom": 12, "magnetic_order": "none"}, "notes_on_the_results": {"notes": ["HSE06 puts the conduction bottom at zone-boundary point k = (0.5, 0, 0), so the electrons' masses may differ from these."]}, "run_times": {"this_property": ["r²SCAN+rVV10 single point with band energies, 5 runs (14 atoms, 24 k-points): from 7 s (bands at 48 k-points) to 27 s (bands at 320 k-points) on 16 vCPUs (AMD EPYC), summing to 98 s.", "r²SCAN+rVV10 single point with band energies (14 atoms, 24 k-points, bands at 2 k-points): 12 s on 4 vCPUs (AMD EPYC).", "BoltzTraP2, band interpolation and Boltzmann transport (14 atoms, 9 bands, 523 irreducible k-points): 7 s on 4 vCPUs (AMD EPYC).", "Together these used 27 vCPU-minutes."]}}